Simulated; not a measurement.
{"formula": "Zn2OS", "space_group": "I-42d", "property": "point defect", "of": {"defect": "F on S's site"}, "method": {"name": "HSE06 supercell at one k-point, with the atoms held where r²SCAN left them after a search in PBEsol, and corrected for its size", "program": "VASP 6.6.1, with our DFT code for the band gap and the permittivities, and pydefect 0.10.1 for the correction"}, "notes": ["Charges from +1 to −1 were calculated, in a supercell of 64 atoms whose images lie 9.9 Å apart. There, at one mean-value k-point, away from Γ, VASP relaxed eleven defect structures with PBEsol, and then, with r²SCAN, the best at each charge that the defect held. A relaxation stops, often at its first step in the second functional, once it is predicted to gain under 4 meV more in the first or 8 meV in the second, and that gain is counted. One that runs out of steps may have up to 50 meV left. The size correction (after Kumagai and Oba) uses a static permittivity of 9.4 to 9.7 by axis.", "Only the nearest neighbours are listed, so longer bonds may be left out.", "The remaining notes are on the crystal's structure and ground state.", "The gap of an oxide of Zn, Cd, In or tetravalent Sn in r²SCAN is often half the real one."], "caution": "Some of these results are doubtful; see the notes after them.", "values": {"host_band_gap_eV": 2.56, "stable_charges": [1, 0], "transition_levels": [{"charges": "+1/0", "above_valence_band_eV": 2.53, "below_conduction_band_eV": 0.03, "kind": "shallow donor"}]}, "structure": {"cell": {"a": 4.958, "c": 9.901}, "sites": [["Zn", "8d", 0.1943, 0.25, 0.125], ["O", "4a", 0, 0, 0], ["S", "4b", 0, 0, 0.5]], "relaxed_in": "r²SCAN", "starting_structure": "a calculated one from the Open Quantum Materials Database"}, "ground_state": {"method": "r²SCAN", "program": "our DFT code", "energy_above_hull_meV_per_atom": 65, "magnetic_order": "none"}, "notes_on_the_results": {"notes": ["VASP then ran HSE06 on two of the defect's structures and on the perfect cell, with the atoms held. Those are the states that were stable in r²SCAN or might become so, and the hybrid hasn't tested any other charge. The valence-band top is the perfect cell's highest level, moved by r²SCAN's step from its k-point to the true top, and the gap of 2.6 eV is HSE06's by our DFT code.", "As the Fermi level rises through the gap, the defect's charge goes from +1 to 0. (+1/0) is shallow: no deeper state of its electron was found, and a hydrogen-like model with a calculated band mass of 0.19 free-electron masses binds it by roughly 0.029 eV. No negative state was found to be stable in the gap.", "Counting from the valence-band top, the study from r²SCAN's energies, in the same gap, has (+1/0) shallow, about 0.029 eV from the conduction-band bottom by a hydrogen-like model.", "At a charge of +1, it has 3 Zn at 2.15 to 2.24 Å, where S had 4 Zn at 2.32 Å (of which 1 Zn is now 2.85 Å away), and lies 0.3 Å off the site.", "In HSE06 some of the charge is in a band at a charge of 0, so that state is left out.", "At a charge of −1 the extra electrons spread widely from each of the search's usual starting structures that settled in PBEsol, whose conduction band lies too low. So three distorted starting structures were relaxed again at a k-point where that band lies 0.97 eV higher. The lowest structure that kept those electrons localised was relaxed in r²SCAN at the usual k-point, and kept them there too.", "These further numbers aren't settled. A state at a charge of 0 isn't counted, since some of the charge is in a band. If it is counted, then by HSE06's own states, at +1 and 0, (+1/0) lies 0.37 eV inside the conduction band. The energy of so spread an electron depends on the cell. At its one k-point, the perfect crystal's lowest empty level lies 0.92 eV above the conduction-band bottom, and the electron gains up to 0.13 eV by exchange with itself.", "A shallow level's depth isn't the hybrid's own, since the model takes its mass and permittivity from the study in r²SCAN. HSE06 often makes so wide a gap too narrow, by a few tenths of an eV or, in the widest, by over 2 eV, so levels may lie further from one edge or both than is given, and one just inside the true gap may be missed."], "on_the_method": {"known_error": "Twenty donors' levels were 0.13 eV from measured ones on average, but the eight deeper than 0.1 eV were 0.3 off and the worst 1.2."}}, "run_times": {"this_property": ["Our DFT code, r²SCAN single point (8 atoms, 75 k-points): 6 s on 4 vCPUs (Intel Xeon).", "Our DFT code, HSE06 single point with band energies (8 atoms, 75 k-points, bands at 1 k-point): 17 s on 16 vCPUs (AMD EPYC).", "Our DFT code, r²SCAN single point with band energies (8 atoms, 147 k-points, bands at 4 k-points): 8 s on 4 vCPUs (AMD EPYC).", "Our DFT code, r²SCAN DFPT Γ-point phonons, permittivity and Born charges with their ground state (8 atoms, 128 k-points, 432-point k-mesh for the density and further k-points of its own for the field's response): 28 s on 16 vCPUs (AMD EPYC).", "pydefect, finite-size charge corrections, 11 runs: 2 to 3 s each on 4 vCPUs, summing to 24 s.", "Its runs, timed or not, include those on the perfect crystal, and the semilocal search for the defect's structures."]}}